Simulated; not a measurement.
{"formula": "Ca5C2Se", "space_group": "Cm", "property": "Bader charges", "method": {"name": "r²SCAN, with Bader's analysis of the density", "program": "our DFT code", "known_error": "In our tests on over 100 crystals, our DFT code's and VASP's mean charges of an element differed by 0.01 e in the median, and by about 0.3 e at most, in perchlorates, where our DFT code's match a calculation with all the electrons."}, "notes": ["Sites are numbered by element in the order of the structure's list, and are given only where an element's atoms differ by 0.05 e or more.", "A Bader charge is not an oxidation state: in a salt it's usually smaller, and in an alloy it also counts how the atoms share the space.", "Our own script averages the atoms' charges, and gives any maximum of the density on a bond between two like atoms of a non-metal or metalloid to those atoms.", "Electrons between the atoms, as in an electride, count as an atom's unless the density has a maximum there."], "caution": "The crystal's structure or ground state is in some doubt; see the notes after the results.", "values": {"mean_charges_e": {"Ca": 0.78, "C": -0.93, "Se": -1.55}, "charges_of_unlike_sites_e": {"Ca1": 0.3, "Ca2": 1.35, "Ca3": 1.5, "Ca4": 0.64, "Ca5": 0.09, "C1": -0.86, "C2": -0.99}, "mean_basin_volumes_Å3": {"Ca": 29.8, "C": 18.4, "Se": 37.6}, "electrons_outside_the_atoms_per_formula_unit": 0.48}, "structure": {"cell": {"a": 7.167, "b": 3.927, "c": 16.597, "beta": 92.76}, "sites": [["Ca", "2a", 0, 0, 0], ["Ca", "2a", 0.0334, 0, 0.3979], ["Ca", "2a", 0.306, 0, 0.5887], ["Ca", "2a", 0.6681, 0, 0.8013], ["Ca", "2a", 0.706, 0, 0.1972], ["C", "2a", 0.5987, 0, 0.5129], ["C", "2a", 0.7374, 0, 0.4683], ["Se", "2a", 0.9842, 0, 0.7007]], "relaxed_in": "r²SCAN", "starting_structure": "a calculated one from the Open Quantum Materials Database"}, "ground_state": {"method": "r²SCAN", "program": "our DFT code", "energy_above_hull_meV_per_atom": 91, "magnetic_order": "none"}, "notes_on_the_results": {"notes": ["The density has maxima away from the nuclei, whose 0.48 electrons per formula unit belong to no atom.", "The basins leave out 4% of the cell, where the density is under 0.001 electrons per bohr³ or belongs to no atom.", "The remaining notes are on the crystal's structure and ground state.", "No moments are counted, by the atomic spheres and the net moment, but the run that gives the ground state's energy is spin-polarised, which the real crystal may not be. Its spin density's absolute value adds up to 0.19 μB per atom. Other results here may be for a state without spin."]}, "run_times": {"this_property": ["Our DFT code, r²SCAN single point with Bader charges (8 atoms, 441 k-points, spin-polarised): 72 s on 16 vCPUs (AMD EPYC)."]}}